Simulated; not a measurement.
{"formula": "FeCoGe4", "space_group": "Cmmm", "property": "magnetocrystalline anisotropy and orbital moments", "method": {"name": "r²SCAN with spin–orbit coupling, in the projected form, by second variation, summed by tetrahedra", "program": "dft", "known_error": "On 20 ferromagnetic metals in our tests, given their measured structures and orders, it had the measured easy direction for 16 and the anisotropy constant within a factor of two for 10, but another order can reverse its sign. r²SCAN has no unique form for spins that can tilt. On 60 random magnets with small cells, in the DFT code but with smearing, older PAW data and coarser k-meshes, the spin–orbit part in its multicollinear form, which we trust less, differed from the projected form's by a median of 21%, and had the other sign for 6. In the projected form, second variation came within 10% of self-consistent runs for 56 of the 58 of those that had both."}, "notes": ["The anisotropy is for 0 K, and includes the dipolar energy. We haven't tested the orbital moments against measurements.", "An element's sites are numbered as they come in the structure.", "The remaining notes are on the crystal's structure and ground state.", "r²SCAN puts the magnetic metals Cr, Fe and Co too low in energy beside many of their compounds, so one that has been made can seem unstable, most of all where that element is among its competing phases.", "r²SCAN can give a metal moments that are too large, or that the real one lacks, and can choose the wrong order."], "structure": {"cell": {"a": 8.13, "b": 8.111, "c": 3.019}, "sites": [["Fe", "2a", 0, 0, 0], ["Co", "2c", 0.5, 0, 0.5], ["Ge", "4g", 0.2818, 0, 0], ["Ge", "4j", 0, 0.2167, 0.5]], "relaxed_in": "r²SCAN", "starting_structure": "a calculated one from the Alexandria database"}, "values": {"anisotropy_constant_MJ_per_m3": 0.045, "anisotropy_energy_meV_per_magnetic_atom": 0.014, "easy_axis": "a", "hard_axis": "c", "direction_is_clear_of_the_k_point_error": true, "spin_magnetisation_T": 0.12, "orbital_moments_μB": {"spins along a": {"Fe": 0.01, "Co": 0.027, "Ge1": 0.002}, "spins along b": {"Fe": 0.017, "Co": 0.02, "Ge1": -0.001}}}, "ground_state": {"method": "r²SCAN", "program": "dft", "energy_above_hull_meV_per_atom": 191, "magnetic_order": "ferromagnetic"}, "notes_on_the_results": {"notes": ["Spin–orbit coupling is added to the collinear state by second variation. In r²SCAN the spin moments within atomic spheres are Fe 0.82, Co 0.55, Ge2 −0.04 μB. The magnetic atoms are taken to be those of Fe and Co.", "The easiest direction is a. Spins along b cost 0.0140 meV per magnetic atom more, and along c, the hardest, 0.0270. The barrier between the first two is K = 0.045 MJ/m³, to within about 0.002 from the k-points and how they are summed.", "In meV per magnetic atom, the energy along b less that along a is made of +0.0136 from spin–orbit coupling in second variation with smearing, +0.0000 from removing the smearing and +0.0003 from the dipolar fields between the atoms (without a sample's shape). Half the change in each element's spin–orbit energy is Fe −0.0045, Co +0.0209, Ge −0.0037. That splits what two elements cause together equally between them, and would add up to the first part if second order were exact.", "Orbital moments are means over a site's atoms, projected on orthogonalised (Löwdin) atomic orbitals, in second variation, and positive where parallel to the atom's spin.", "The anisotropy field 2|K|/M would be 0.97 T and the hardness 2.03, but no field, magnetic hardness or energy product is given as a value where μ₀M is under 0.2 T.", "The dipolar part is summed over the spin density of the run without spin–orbit coupling. It leaves out each atom's field on itself, taking an atom to be all the points that lie nearest to it. With touching spheres as the atoms, it would be +0.0004 meV per magnetic atom, in place of +0.0003.", "In its projected form, r²SCAN sees the spin density only along the direction that is being tested, so a tilt of the spins away from that direction has no exchange field.", "The finest k-mesh has 3,456 points. The directions' energies are summed on it by tetrahedra, which have no smearing but converge more slowly with the k-mesh. The density, the spin and orbital moments and the elements' shares have a Gaussian smearing of 0.1 eV. The PAW data and the cutoff, of 561 eV, are the defaults of the DFT code."]}, "run_times": {"this_property": ["r²SCAN single point (6 atoms, 432 k-points, spin-polarised): 35 s on 4 vCPUs (Intel Xeon).", "NumPy and SciPy, dipolar sum over the spin density: 5 s on 4 vCPUs (Intel Xeon).", "r²SCAN single point with force-theorem magnetic anisotropy, continued from the converged state (6 atoms, 432 k-points, 3,456-point k-mesh for the non-self-consistent bands, spin-polarised): 3.0 min on 4 vCPUs (Intel Xeon).", "Together these used 15 vCPU-minutes."]}}